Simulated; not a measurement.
{"formula": "NbFe2", "space_group": "P6_3/mmc", "property": "relaxed structure and formation energy", "method": {"name": "r²SCAN", "program": "dft", "known_error": "On magnetic metals in our tests, it missed measured formation enthalpies by 0.08 eV per atom and volumes by 2% on average. Its competing phases and elements may have used one too. Put on one zero, their energies agreed within 0.13 meV per atom in nine of ten, but about one magnetic run in fifty ended in another state."}, "notes": ["A learned potential took the relaxation's first steps, and DFT finished it. No distortion of lower symmetry was looked for, except any that an order of spins or orbitals brings, so the crystal may be unstable against one.", "The hull is built from a list of measured and predicted phases of these elements, in the same method. Most of those were relaxed by a learned potential and then loosely by DFT, which in a few left the potential's cell as it was.", "In our tests the cohesive energies of 22 transition metals missed by 0.4 eV per atom on average, and a compound carries its elements' errors in proportion.", "The states at the Fermi level are averaged over about 0.1 eV.", "A label such as Fe1 counts that element's sites, in the structure's order.", "The formation energy is relative to bcc Nb and ferromagnetic bcc Fe.", "The relaxed crystal is itself among the listed phases, one from the Materials Project.", "r²SCAN puts the magnetic metals Cr, Fe and Co too low in energy beside many of their compounds, so one that has been made can seem unstable, most of all where that element is among its competing phases. In our tests, the formation energies of CoSb, Co₂P, Zr₂Co, HfCo₂, FeGe, FeSi and Cr₃Si lay about 0.1 to 0.2 eV per atom above measured ones, but those of Pt's alloys with Cr or Fe (CrPt₃, FePt, FePt₃ and Fe₃Pt) lay about as far below.", "r²SCAN can give a metal moments that are too large, or that the real one lacks, and can choose the wrong order."], "structure": {"cell": {"a": 4.889, "c": 7.955}, "sites": [["Nb", "4f", "1/3", "2/3", 0.0569], ["Fe", "2a", 0, 0, 0], ["Fe", "6h", 0.8311, 0.6622, 0.25]], "relaxed_in": "r²SCAN", "before_relaxation": {"source": "a calculated one from the Materials Project", "space_group": "P6_3/mmc", "cell": {"a": 4.777, "c": 8.078}, "sites": [["Nb", "4f", "1/3", "2/3", 0.0669], ["Fe", "2a", 0, 0, 0], ["Fe", "6h", 0.8297, 0.6594, 0.25]]}}, "values": {"formation_energy_eV_per_atom": -0.024, "energy_above_hull_meV_per_atom": 3, "cohesive_energy_eV_per_atom": 5.28, "band_gap_eV": 0.0, "states_at_fermi_level_per_eV_per_atom": 0.88, "unenhanced_sommerfeld_coefficient_mJ_per_K2_per_mol_of_atoms": 2.08, "density_g_per_cm3": 8.25, "volume_Å3_per_atom": 13.72, "magnetic_order": "ferromagnetic", "kind_of_order_is_decided_in_this_method": true, "net_moment_μB_per_formula_unit": 4.44, "dimensions_of_bonding": 3, "is_polar": false, "nearest_neighbours_Å": {"Fe–Fe": 2.41, "Nb–Fe": 2.81}, "neighbours": {"Nb": "12 Fe (3 at 2.81, 3 at 2.86 and 6 at 2.89 Å) and 4 Nb (3 at 2.96 and 1 at 3.07 Å)", "Fe1": "6 Fe at 2.45 Å and 6 Nb at 2.86 Å [icosahedron]", "Fe2": "6 Fe (2 at 2.41, 2 at 2.45 and 2 at 2.48 Å) and 6 Nb (2 at 2.81 and 4 at 2.89 Å) [icosahedron]"}, "lowest_mixture_of_other_formulas": [{"formula": "Nb6Fe7", "space_group": "R-3m", "share_of_atoms": 0.565, "formation_energy_eV_per_atom": -0.033, "structure_is_from": "the Materials Project"}, {"formula": "NbFe5", "space_group": "F-43m", "share_of_atoms": 0.435, "formation_energy_eV_per_atom": -0.019, "structure_is_from": "Alexandria"}], "energy_above_that_mixture_meV_per_atom": 3}, "measured": ["The measured enthalpy of formation is −0.141 eV per atom, by drop solution calorimetry, taken here to be of the form with space group P6_3/mmc (Syutkin et al., Thermochimica Acta, 2016).", "The measured magnetic order is antiferromagnetic, a spin-density wave, at low temperature (quoted by Brando et al., arXiv:1606.09416, 2016).", "The measured Néel temperature is about 10 K, by NMR and magnetisation measurements (quoted by Tompsett et al., arXiv:1010.6199, 2010).", "A measured enthalpy of formation is usually for about 298 K, and from the elements in their standard states. It includes zero-point motion and the heat that the compound and its elements take up from 0 K, which a calculated formation energy leaves out.", "A real order can be non-collinear, or repeat over a longer distance than any of the few arrangements that are calculated.", "Measured: formation enthalpy -14.7 kcal/mol, or -0.212 eV/atom (298 K).", "Measured: formation enthalpy -40.8 kJ/mol (C14 Laves (MgZn2 type), drop solution calorimetry).", "Measured: formation enthalpy -61.4 kJ/mol (C14)."], "notes_on_the_results": {"notes": ["Another structure of this formula, one from the Materials Project in space group P6_3/mmc too, lies 3 meV per atom above the crystal, which counts as a tie, and has nearly the same volume."]}, "run_times": {"relaxation_and_ground_state": ["r²SCAN single point, 5 runs (12 atoms): from 10 s (320 k-points, light settings) to 27 s (320 k-points, spin-polarised, light settings) on 4 vCPUs, summing to 79 s.", "r²SCAN single point, 8 runs (spin-polarised): from 10 s (24 atoms, 160 k-points, light settings) to 37 s (24 atoms, 350 k-points) on 16 vCPUs (AMD EPYC), summing to 2.7 min.", "r²SCAN relaxation, 3 runs (spin-polarised): from 15 s (12 atoms, 320 k-points, 6 steps) to 74 s (24 atoms, 128 k-points, 7 steps) on 16 vCPUs, summing to 2.0 min.", "r²SCAN single point with band energies (12 atoms, 700 k-points, bands at 138 k-points, spin-polarised): 38 s on 16 vCPUs (Intel Xeon).", "Together these used 91 vCPU-minutes."]}}